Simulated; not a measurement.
{"formula": "HfPtSi", "space_group": "F-43m", "property": "relaxed structure and formation energy", "method": {"name": "r²SCAN", "program": "dft", "known_error": "On alloys and other crystals with few anions or none in our tests, it missed measured formation enthalpies by 0.05 eV per atom and volumes by 1.5% on average. Its competing phases and elements may have used any of our builds. Put on one zero, their energies agreed within 0.13 meV per atom in nine of ten, but about one magnetic run in fifty ended in another state."}, "notes": ["A learned potential took the relaxation's first steps, and DFT finished it. No distortion of lower symmetry was looked for, except any that an order of spins or orbitals brings, so the crystal may be unstable against one.", "The values with spin–orbit coupling rest on a further run, with no atom moved. All the others leave it out.", "The hull is built from a list of measured and predicted phases of these elements, in the same method. Most of those were relaxed by a learned potential and then loosely by DFT, which in a few left the potential's cell as it was.", "In our tests the cohesive energies of 22 transition metals missed by 0.4 eV per atom on average, and a compound carries its elements' errors in proportion.", "The formation energy is relative to hcp Hf, fcc Pt and diamond Si.", "In an intermetallic compound, boride, carbide or silicide of a transition metal, the gap in r²SCAN can be too wide as well as too narrow.", "With spin–orbit coupling a gap in r²SCAN is usually too narrow, so it needn't be nearer the real one than the gap without."], "structure": {"cell": {"a": 6.072}, "sites": [["Hf", "4a", 0, 0, 0], ["Pt", "4c", 0.25, 0.25, 0.25], ["Si", "4b", 0.5, 0.5, 0.5]], "relaxed_in": "r²SCAN", "before_relaxation": {"source": "a calculated one from the Alexandria database", "space_group": "F-43m", "cell": {"a": 6.095}, "sites": [["Hf", "4a", 0, 0, 0], ["Pt", "4c", 0.25, 0.25, 0.25], ["Si", "4b", 0.5, 0.5, 0.5]]}}, "values": {"formation_energy_eV_per_atom": -1.11, "energy_above_hull_meV_per_atom": 54, "cohesive_energy_eV_per_atom": 6.68, "band_gap_eV": 1.45, "gap_is_direct": false, "least_direct_gap_eV": 2.47, "density_g_per_cm3": 11.92, "volume_Å3_per_atom": 18.65, "magnetic_order": "none", "formation_energy_with_spin_orbit_eV_per_atom": -1.116, "band_gap_with_spin_orbit_eV": 1.31, "least_direct_gap_with_spin_orbit_eV": 2.45, "dimensions_of_bonding": 3, "is_polar": false, "nearest_neighbours_Å": {"Hf–Pt": 2.63, "Pt–Si": 2.63}, "neighbours": {"Hf": "4 Pt at 2.63 Å and 6 Si at 3.04 Å", "Pt": "4 Si at 2.63 Å and 4 Hf at 2.63 Å", "Si": "4 Pt at 2.63 Å and 6 Hf at 3.04 Å"}, "lowest_mixture_of_other_formulas": [{"formula": "Hf3Pt2Si3", "space_group": "Cmcm", "share_of_atoms": 0.667, "formation_energy_eV_per_atom": -1.052, "structure_is_by_analogy": true}, {"formula": "Pt2HfSi", "space_group": "Cmcm", "share_of_atoms": 0.333, "formation_energy_eV_per_atom": -1.095, "structure_is_from": "OQMD"}], "energy_above_that_mixture_meV_per_atom": -43}, "measured": ["Measured on HfSiPt (Pnma): volume 15.91 Å³/atom (diffraction)."], "notes_on_the_results": {"notes": ["The crystal lies 54 meV per atom above another structure of this formula, a measured one (COD 1522277) in space group Pnma. That structure has a formation energy of −1.163 eV per atom and 16.0 Å³ per atom, and is listed with 12 atoms in its primitive cell. On its own mesh of k-points, that structure's gap is zero in r²SCAN.", "No moments survive from a start with parallel spins.", "The band gap is indirect, from Γ to X. The least direct gap lies at X."]}, "run_times": {"relaxation_and_ground_state": ["The learned potential PET-MAD, first guess at the structure, which DFT may not use (3 atoms): 10 s on 4 vCPUs (Intel Xeon).", "r²SCAN single point, 3 runs (3 atoms): from 3 s (5×5×5 k-mesh) to 4 s (9×9×9 k-mesh) on 4 vCPUs (AMD EPYC), summing to 11 s.", "r²SCAN relaxation (3 atoms, 6×6×6 k-mesh, 4 steps): 4 s on 4 vCPUs (AMD EPYC).", "r²SCAN single point with band energies, 2 runs (3 atoms, 6×6×6 k-mesh): 3 s (bands at 6 k-points) and 4 s (bands at 46 k-points) on 4 vCPUs (AMD EPYC).", "r²SCAN+SOC single point with band energies, 2 runs (3 atoms, 5×5×5 k-mesh): 4 s (bands at 9 k-points) and 5 s (with a search for the band edges over many further k-points) on 4 vCPUs (AMD EPYC).", "Together these used 2.7 vCPU-minutes."]}}